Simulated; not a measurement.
{"formula": "ScNi", "space_group": "Pm-3m", "property": "relaxed structure and ground state", "method": {"name": "RPBE", "program": "dft", "in_general": "The crystal is relaxed with density functional theory in a plane-wave PAW code, using RPBE, a GGA functional, with spin. DFT starts from a learned potential's guess (PET-MAD or PET-OMat) where that lies near the starting structure, and from the starting structure too where the guess goes far. A few collinear magnetic orders are tried wherever a moment survives, and the relaxation keeps the starting symmetry unless such an order lowers it. All this is at 0 K, for perfectly ordered crystals, without zero-point energy, spin–orbit coupling, a Hubbard U or long-range dispersion forces."}, "structure": {"cell": {"a": 3.203}, "sites": [["Sc", "1a", 0, 0, 0], ["Ni", "1b", 0.5, 0.5, 0.5]], "relaxed_in": "RPBE", "starting_structure": "a measured one from the Crystallography Open Database", "before_relaxation": {"space_group": "Pm-3m", "cell": {"a": 3.171}, "sites": [["Sc", "1a", 0, 0, 0], ["Ni", "1b", 0.5, 0.5, 0.5]]}}, "values": {"volume_Å3_per_atom": 16.43, "density_g_per_cm3": 5.24, "formation_energy_eV_per_atom": -0.492, "band_gap_eV": 0.0, "magnetic_order": "none"}, "measured": ["Measured at an unlisted temperature: a = 3.171 Å (Transactions of the Metallurgical Society of AIME 224, 1082, 1962; COD 1523178). The relaxed volume is 3.1% larger."], "notes_on_the_results": {"notes": ["Relaxed ScNi: space group Pm-3m, 2 atoms in the primitive cell, 16.43 Å³ per atom, 5.24 g/cm³", "Neighbours: Sc has 8 Ni at 2.77 Å and 6 Sc at 3.20 Å. Ni has 8 Sc at 2.77 Å and 6 Ni at 3.20 Å.", "Formation energy: −0.492 eV per atom, from hcp Sc (space group P6_3/mmc, ferromagnetic in RPBE, unlike the real metal) and ferromagnetic fcc Ni (space group Fm-3m).", "Magnetism: no moments. No lower state came from starting with parallel or opposed spins. The first, coarse run had moments, which died in the relaxation.", "Band gap (RPBE): none, so it is a metal. The density of states at the Fermi level, averaged over about 0.1 eV, is 0.72 per eV per atom."]}, "run_times": {"this_calculation": ["RPBE single point, 9 runs: from 1 s (2 atoms, 13×13×13 k-mesh, light settings) to 19 s (4 atoms, 1,024 k-points, spin-polarised, light settings) on 4 vCPUs (Intel Xeon), summing to 53 s.", "RPBE relaxation, 3 runs (2 atoms): from 7 s (6,912 k-points, 4 steps) to 18 s (2,916 k-points, spin-polarised, 5 steps) on 4 vCPUs (Intel Xeon), summing to 42 s.", "RPBE single point with band energies (2 atoms, 1,372 k-points, bands at 231 k-points): 2 s on 4 vCPUs (Intel Xeon).", "Together these used 6.5 vCPU-minutes."]}}